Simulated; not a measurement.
{"formula": "Co2FeV3(PO4)6", "space_group": "P1", "property": "orbital make-up of the electronic states", "method": {"name": "r²SCAN+U (U = 2.3 eV on Co, 2.5 eV on Fe and 1 eV on V), with Löwdin's projections of the states", "program": "our DFT code", "known_error": "In our tests on eleven compounds of Cr to Ni, VASP's U, which acts on other orbitals than our DFT code's, gave the d states 1 to 9 points more of the valence edge, in one made the lowest empty state another band's, and moved the d states' centre up by up to 0.4 eV and the anion's p down by up to 0.6 in the five where those were compared, while another choice of orbitals often changes a share by 10 to 60% of itself."}, "notes": ["Our DFT code projects the states on free atoms' orbitals, made orthogonal by Löwdin's method, and our own script averages over energy, so counts and shares are approximate.", "A shell's centre is the mean energy of the middle 80% of its filled states, over all its element's atoms, and its marks are the means around their 10% and 90% points. Its count includes its share of the bonds, so a formally empty shell has one too.", "What a shell has below the lowest energy that is counted, as in the 2s bands of N, O and F, is left out, so its count can be short.", "Energies are from the valence-band top, and states are counted down to −12 eV. A shell may have gaps between its marks, so its centre is a mean and needn't be a level. Weight in a distant band can pull a mark far out, and the centre too.", "The U lowers the filled states of the shell that it acts on and raises the empty ones, so these figures depend on its size.", "The shares of the highest filled and the lowest empty state are means over any states that are degenerate with them. Those within 0.3 eV can differ, since a flatter band nearby can outweigh that state.", "The rest of the states lies in shells that aren't named, such as most elements' outer s, or in no orbital, as between the atoms. Most metals' empty p shells aren't projected on, so their neighbours' counts and shares take in part of that weight.", "The remaining notes are on the crystal's structure and ground state.", "In our tests on oxides, the gap in r²SCAN with a U missed measured ones by 0.5 eV on average, and was about as often too wide as too narrow.", "r²SCAN+U can choose the wrong magnetic order, or give one to a crystal that really has none.", "With a U, an order of the d orbitals can distort a crystal far more than it really does."], "caution": "The crystal's structure or ground state is in some doubt; see the notes after the results.", "structure": {"cell": {"a": 8.396, "b": 8.411, "c": 8.417, "alpha": 60.92, "beta": 60.94, "gamma": 60.93}, "sites": [["Co", "1a", 0, 0, 0], ["Co", "1a", 0.4997, 0.4998, 0.4987], ["Fe", "1a", 0.3571, 0.3569, 0.3563], ["V", "1a", 0.1433, 0.1432, 0.1442], ["V", "1a", 0.6393, 0.6426, 0.6404], ["V", "1a", 0.8562, 0.8559, 0.8563], ["P", "1a", 0.0424, 0.7502, 0.4576], ["P", "1a", 0.2492, 0.5439, 0.9569], ["P", "1a", 0.4563, 0.0434, 0.7502], ["P", "1a", 0.5436, 0.9565, 0.2485], ["P", "1a", 0.7508, 0.4569, 0.044], ["P", "1a", 0.9569, 0.2497, 0.5437], ["O", "1a", 0.0046, 0.1795, 0.3826], ["O", "1a", 0.0612, 0.9142, 0.2594], ["O", "1a", 0.0855, 0.7416, 0.937], ["O", "1a", 0.1133, 0.3138, 0.5089], ["O", "1a", 0.1803, 0.3825, 0.0033], ["O", "1a", 0.239, 0.591, 0.4488], ["O", "1a", 0.2575, 0.0619, 0.914], ["O", "1a", 0.3128, 0.5102, 0.113], ["O", "1a", 0.3823, 0.0037, 0.1776], ["O", "1a", 0.4088, 0.5546, 0.7593], ["O", "1a", 0.4481, 0.2387, 0.5906], ["O", "1a", 0.4919, 0.885, 0.688], ["O", "1a", 0.5072, 0.1139, 0.3116], ["O", "1a", 0.5529, 0.7601, 0.4066], ["O", "1a", 0.5918, 0.447, 0.2407], ["O", "1a", 0.6161, 0.9959, 0.8225], ["O", "1a", 0.6915, 0.4907, 0.8854], ["O", "1a", 0.7418, 0.9389, 0.0847], ["O", "1a", 0.7596, 0.4093, 0.5529], ["O", "1a", 0.8218, 0.6176, 0.9972], ["O", "1a", 0.8836, 0.6892, 0.4917], ["O", "1a", 0.915, 0.2582, 0.0654], ["O", "1a", 0.9384, 0.0856, 0.7411], ["O", "1a", 0.9946, 0.8224, 0.6173]], "relaxed_in": "r²SCAN+U (U = 2.3 eV on Co, 2.5 eV on Fe and 1 eV on V)", "starting_structure": "a calculated one from the Alexandria database"}, "values": {"filled_shells": {"Co 3d": {"electrons_per_atom": 7.1, "centre_eV": -4.09, "lower_mark_eV": -6.7, "upper_mark_eV": -2.0}, "Fe 3d": {"electrons_per_atom": 5.6, "centre_eV": -7.21, "lower_mark_eV": -9.3, "upper_mark_eV": -3.3}, "V 3d": {"electrons_per_atom": 3.0, "centre_eV": -3.85, "lower_mark_eV": -8.3, "upper_mark_eV": -0.2}, "P 3p": {"electrons_per_atom": 1.0, "centre_eV": -6.94, "lower_mark_eV": -8.4, "upper_mark_eV": -4.0}, "O 2p": {"electrons_per_atom": 5.0, "centre_eV": -4.74, "lower_mark_eV": -8.5, "upper_mark_eV": -2.2}}, "shares_within_0.3_eV_of_the_valence_band_top_percent": {"V 3d": 74, "O 2p": 22, "P 3p": 1, "the rest": 3}, "shares_within_0.3_eV_of_the_conduction_band_bottom_percent": {"V 3d": 74, "O 2p": 21, "P 3p": 1, "Fe 3d": 1, "the rest": 3}, "shares_of_the_highest_filled_state_percent": {"V 3d": 72, "O 2p": 24, "P 3p": 1, "the rest": 2}, "shares_of_the_lowest_empty_state_percent": {"V 3d": 76, "O 2p": 18, "P 3p": 2, "Fe 3d": 1, "the rest": 3}, "other_spins_edge_below_the_valence_band_top_eV": 1.58, "other_spins_edge_above_the_conduction_band_bottom_eV": 0.93, "top_and_bottom_have_opposite_spins": false}, "ground_state": {"method": "r²SCAN+U", "program": "our DFT code", "energy_above_hull_meV_per_atom": 12, "magnetic_order": "ferrimagnetic", "kind_of_order_is_decided_in_this_method": false}, "notes_on_the_results": {"notes": ["The remaining notes are on the crystal's structure and ground state.", "The crystal's structure is within 0.1 Å of space group R3.", "The crystal's relaxation began in space group R3 with 36 atoms in the primitive cell, and didn't keep that symmetry.", "The magnetic order is undecided, since the lowest states are too close to rank with confidence.", "The gap depends on the order: in r²SCAN+U and on the same k-points, another state, with opposed spins and no net moment, has a gap that is 0.07 eV wider.", "The electrons with a U may settle in several states, and this is the lowest that a search found in this cell."]}, "run_times": {"this_property": ["Our DFT code, r²SCAN+U single point with density of states (36 atoms, 5×5×5 k-mesh, 8×8×8 k-mesh for the density of states, spin-polarised): 14 min on 16 vCPUs (AMD EPYC)."]}}